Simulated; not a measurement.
{"formula": "Ba4Ir", "space_group": "Fdd2", "property": "Bader charges", "method": {"name": "r²SCAN, with Bader's analysis of the density", "program": "our DFT code", "known_error": "In our tests on over 100 crystals, our DFT code's and VASP's mean charges of an element differed by 0.01 e in the median, and by about 0.3 e at most, in perchlorates, where our DFT code's match a calculation with all the electrons."}, "notes": ["Sites are numbered by element in the order of the structure's list, and are given only where an element's atoms differ by 0.05 e or more.", "A Bader charge is not an oxidation state: in a salt it's usually smaller, and in an alloy it also counts how the atoms share the space.", "Our own script averages the atoms' charges, and gives any maximum of the density on a bond between two like atoms of a non-metal or metalloid to those atoms.", "Electrons between the atoms, as in an electride, count as an atom's unless the density has a maximum there.", "The values leave out spin–orbit coupling.", "The remaining notes are on the crystal's structure and ground state.", "r²SCAN can give a metal moments that are too large, or that the real one lacks, and can choose the wrong order."], "caution": "The crystal's structure or ground state is in some doubt; see the notes after the results.", "structure": {"cell": {"a": 14.856, "b": 15.127, "c": 9.21}, "sites": [["Ba", "16b", 0.1076, 0.0932, 0], ["Ba", "16b", 0.1084, 0.0978, 0.4707], ["Ir", "8a", 0, 0, 0.2148]], "relaxed_in": "r²SCAN", "starting_structure": "a calculated one from the Open Quantum Materials Database"}, "values": {"mean_charges_e": {"Ba": 0.55, "Ir": -2.2}, "charges_of_unlike_sites_e": {"Ba1": 0.29, "Ba2": 0.8}, "mean_basin_volumes_Å3": {"Ba": 52.5, "Ir": 48.7}}, "ground_state": {"method": "r²SCAN", "program": "our DFT code", "energy_above_hull_meV_per_atom": 8, "magnetic_order": "ferromagnetic", "kind_of_order_is_decided_in_this_method": false}, "notes_on_the_results": {"notes": ["The remaining notes are on the crystal's structure and ground state.", "The crystal lies 8 meV per atom above another structure of this formula, one from OQMD in space group Cmmm.", "The magnetic order is undecided, since a rougher run with opposed spins, which are slight within the atomic spheres, ended near or below parallel spins and wasn't followed up."]}, "run_times": {"this_property": ["Our DFT code, r²SCAN single point with Bader charges (10 atoms, 6×6×6 k-mesh, spin-polarised): 12 min on 16 vCPUs (Intel Xeon)."]}}